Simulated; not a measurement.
{"formula": "CrB", "space_group": "Cmcm", "property": "relaxed structure and ground state", "method": {"name": "r²SCAN+rVV10", "program": "dft", "in_general": "The crystal is relaxed with density functional theory in a plane-wave PAW code, using r²SCAN+rVV10, with spin. That is r²SCAN, a meta-GGA functional, with the nonlocal rVV10 term for dispersion forces. DFT starts from a learned potential's guess (PET-MAD or PET-OMat) where that lies near the starting structure, and from the starting structure too where the guess goes far. A few collinear magnetic orders are tried wherever a moment survives, and the relaxation keeps the starting symmetry unless such an order lowers it. All this is at 0 K, for perfectly ordered crystals, without zero-point energy, spin–orbit coupling or a Hubbard U.", "caveats": ["In our tests, without rVV10, r²SCAN made most magnetic metals' net moments too large, a few by over half. A weak moment can be several times too large, and even a large one may not be real.", "r²SCAN puts the magnetic metals Cr, Fe and Co too low in energy beside many of their compounds, so one that has been made can seem unstable, most of all where that element is among its competing phases. In our tests, the formation energies of CoSb, Co₂P, Zr₂Co, HfCo₂, FeGe, FeSi and Cr₃Si lay about 0.1 to 0.2 eV per atom above measured ones, but those of Pt's alloys with Cr or Fe (CrPt₃, FePt, FePt₃ and Fe₃Pt) lay about as far below."]}, "notes": ["r²SCAN puts the magnetic metals Cr, Fe and Co too low in energy beside many of their compounds, so one that has been made can seem unstable, most of all where that element is among its competing phases. In our tests, the formation energies of CoSb, Co₂P, Zr₂Co, HfCo₂, FeGe, FeSi and Cr₃Si lay about 0.1 to 0.2 eV per atom above measured ones, but those of Pt's alloys with Cr or Fe (CrPt₃, FePt, FePt₃ and Fe₃Pt) lay about as far below.", "In our tests, without rVV10, r²SCAN made most magnetic metals' net moments too large, a few by over half. A weak moment can be several times too large, and even a large one may not be real."], "values": {"volume_Å3_per_atom": 8.22, "density_g_per_cm3": 6.34, "formation_energy_eV_per_atom": -0.437, "cohesive_energy_eV_per_atom": 5.46, "band_gap_eV": 0.0, "magnetic_order": "antiferromagnetic", "net_spin_moment_μB_per_formula_unit": 0.0, "largest_atomic_spin_moment_μB": 0.56}, "structure": {"cell": {"a": 2.9, "b": 7.801, "c": 2.908}, "sites": [["Cr", "4c", 0, 0.1454, 0.25], ["B", "4c", 0, 0.435, 0.25]], "relaxed_in": "r²SCAN+rVV10", "starting_structure": "a measured one from the Crystallography Open Database", "before_relaxation": {"space_group": "Cmcm", "cell": {"a": 2.969, "b": 7.858, "c": 2.932}, "sites": [["Cr", "4c", 0, 0.1445, 0.25], ["B", "4c", 0, 0.435, 0.25]]}}, "measured": ["Measured at an unlisted temperature: a = 2.969 Å, b = 7.858 Å and c = 2.932 Å (Wyckoff, Crystal Structures, volume 1, 1963; COD 9008948). The relaxed volume is 3.8% smaller. In the measured cell, the relaxed fractional coordinates put every atom within 0.01 Å of its measured place."], "notes_on_the_results": {"notes": ["Relaxed CrB: space group Cmcm, 4 atoms in the primitive cell, 8.22 Å³ per atom, 6.34 g/cm³", "Neighbours: Cr has 7 B (4 at 2.15, 2 at 2.19 and 1 at 2.26 Å) and 10 Cr at 2.62 to 2.91 Å. B has 2 B at 1.77 Å (110° apart) and 7 Cr (4 at 2.15, 2 at 2.19 and 1 at 2.26 Å).", "Formation energy: −0.437 eV per atom, from antiferromagnetic bcc Cr (space group Im-3m) and α-rhombohedral B (space group R-3m).", "Cohesive energy: 5.46 eV per atom, from free atoms. The elements' own are Cr 3.75, B 6.30.", "Magnetism: antiferromagnetic, with no net moment. Spins are opposed in half of the Cr–Cr pairs at 2.62 Å and in half at 2.69 Å. The spins form (001) layers 1.5 Å apart, two up and two down. The moments within atomic spheres, whose radii are about 0.4 of each atom's shortest bond and so grow with it, are Cr ±0.56 μB. DFT often gives a metal weak moments that the real one lacks, so these may not be real.", "This is the lowest state found from 16 collinear starts. On the structure relaxed from parallel spins, rougher runs with fewer k-points give the states these energies in meV per Cr, by the share of Cr–Cr pairs that are opposed: this order (half at 2.62 Å, half at 2.90 Å and none at 4.15 Å), −6.0; half at 2.62 Å, all at 2.90 Å and half at 4.15 Å, −2.5; half at 2.62 Å, half at 2.90 Å and all at 4.15 Å (0.2 μB on Cr), −0.5; no moments, 0. With each relaxed and with the full k-points, this state lies 6.4 meV per Cr below the state without moments.", "Band gap (r²SCAN+rVV10): none, so it is a metal. The density of states at the Fermi level, averaged over about 0.1 eV, is 0.53 per eV per atom."]}, "run_times": {"this_calculation": ["r²SCAN+rVV10 single point, 14 runs: from 4 s (4 atoms, 1,056 k-points, light settings) to 12 s (8 atoms, 432 k-points, spin-polarised, light settings) on 4 vCPUs (AMD EPYC), summing to 1.9 min.", "r²SCAN+rVV10 single point, 8 runs (8 atoms, spin-polarised): from 4 s (540 k-points, light settings) to 19 s (3,456 k-points) on 16 vCPUs, summing to 70 s.", "r²SCAN+rVV10 relaxation, 2 runs (4 atoms, 1,200 k-points): 10 s (7 steps) and 16 s (8 steps) on 4 vCPUs (AMD EPYC).", "r²SCAN+rVV10 relaxation, 7 runs: from 8 s (4 atoms, 6,912 k-points, 6 steps) to 25 s (8 atoms, 1,400 k-points, spin-polarised, 5 steps) on 16 vCPUs, summing to 92 s.", "r²SCAN+rVV10 single point with band energies (8 atoms, 3,456 k-points, bands at 924 k-points, spin-polarised): 19 s on 16 vCPUs (AMD EPYC).", "Together these used 58 vCPU-minutes."]}}